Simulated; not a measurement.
{"molecule": "CoBr(CO)3", "what": "The cross section and rate for the ionisation of bromotricarbonylcobalt by electrons, with its polarisability, in the gas", "formula": "C3BrCoO3", "ligands": {"CO": "carbonyl"}, "about": "Each species is calculated as one molecule in vacuum, in its lowest form found. Molecules are chosen to fill series, and some have never been made.", "series": ["The ions of MBr(CO)3, in the gas", "The ions of Co(CO)3X, in the gas", "The ions of CoBr(CO)ₙ, in the gas"], "method": {"structure": "The lowest form found of the neutral, a triplet, from starts that the learned potential OrbMol-v2 proposed. It was relaxed in ωB97X-D3(BJ), in PySCF.", "cross_section": "The binary-encounter-Bethe (BEB) model of Kim and Rudd (Phys. Rev. A 50, 3954), a formula with no fitted constant, on the binding and kinetic energies of Hartree–Fock orbitals from PySCF 2.15.1. Those are in def2-TZVP. The level with the largest share (71%) of the orbital that ωB97X-D3(BJ)'s ion lacks is moved to ωB97M-V's vertical ionisation energy, as is any that lies above that, and the others keep Hartree–Fock's energies, which are often too deep. The rates depend strongly on those levels, so they're rougher than the peak. It's the total over all the ions that a collision gives, but leaves out excitation followed by autoionisation. Orbitals of like energies are listed together. Atoms beyond Ne have that basis uncontracted, and SBKJC core potentials, after Huo and Kim (Chem. Phys. Lett. 319, 576). Ionisation from those cores is left out.", "on_G₀W₀'s_levels": "The same sum, on ωB97X-D3(BJ)'s orbitals in that basis, with their binding energies from PySCF's G₀W₀ (density-fitted, by analytic continuation), and with no level moved. Each estimates a band of the photoelectron spectrum, without spin–orbit coupling, though beyond about 20 eV a real band often breaks up into satellites. Levels that DFT puts deeper than 40 eV only keep DFT's energies, and are marked so. A level's make-up is Löwdin's, in the free atoms' orbitals. Each spin has levels of its own, which only roughly stand for the ion's multiplets.", "dipole_and_polarisability": "ωB97M-V without its VV10 term, in PySCF, with all electrons in x2c-TZVPPall and diffuse functions. The polarisability is the electronic part alone, from the dipole in small static fields."}, "checks_against_measurements": ["On 1 measured peak cross section of a transition metal's compound, BEB on Hartree–Fock's levels is off by 0.30 Å² (2.0%), but that is too few to judge. BEB on G₀W₀'s levels is off by 9.7%.", "The rates, and the cross sections away from the peak, aren't checked.", "On 23 measured first photoelectron bands of transition metals' compounds (mostly closed shells), G₀W₀ is off by a mean of 0.25 eV (2.6%) and at most 0.7 eV, which passes the limit of 5% that was set beforehand. Their deeper levels aren't checked.", "On 16 measured polarisabilities (of hydrides, halides, three metallocenes and OsO4), ωB97M-V is off by a mean of 0.31 Å³ (3.6%), which passes the limit of 6% that was set beforehand, as do its trends. It had no case like this one, so this counts as unchecked."], "doubts": ["Some of these results are doubtful; see the notes after them."], "vertical_ionisation_energy_eV": {"ωB97M-V": 8.82, "PBE0-D3(BJ)": 8.85, "r²SCAN-D4": 9.05, "B2GP-PLYP-D3(BJ)": 9.48, "CCSD(T)": 8.9}, "Hartree–Fock_orbitals_[binding_eV,kinetic_eV,electrons]": [[7.4, 61.4, 1, "moved to the ionisation energy"], [10.2, 23.0, 4], [11.1, 28.2, 1], [11.6, 23.8, 1], [14.6, 185.0, 2], [15.3, 108.6, 2], [17.4, 144.1, 2], [17.8, 85.7, 1], [17.9, 52.3, 3], [18.2, 58.0, 3], [18.8, 55.4, 4], [18.9, 115.6, 3], [19.1, 54.1, 1], [19.9, 46.6, 1], [20.0, 99.7, 1], [20.9, 152.0, 2], [22.9, 82.4, 2], [23.0, 69.4, 3], [23.4, 63.4, 1], [26.4, 13.7, 1], [26.5, 15.7, 1], [42.3, 78.4, 6], [77.7, 113.5, 3], [87.1, 116.3, 3], [121.6, 60.0, 1], [129.6, 60.9, 1], [310.3, 436.1, 6], [563.2, 794.4, 6]], "BEB_cross_section_Å²": {"10 eV": 0.0677, "12 eV": 0.811, "15 eV": 2.17, "20 eV": 4.29, "30 eV": 8.36, "50 eV": 12.2, "70 eV": 13.4, "100 eV": 13.6, "200 eV": 11.6, "500 eV": 7.35, "1000 eV": 4.62}, "its_peak": {"eV": 88, "Å²": 13.7}, "BEB_rate_coefficient_for_Maxwellian_electrons_m³_per_s": {"kT = 2 eV": {"value": 3.8e-16, "with_the_methods'_highest_and_lowest_ionisation_energies": [3.5e-16, 3.8e-16]}, "kT = 3 eV": {"value": 2.8e-15, "with_the_methods'_highest_and_lowest_ionisation_energies": [2.7e-15, 2.8e-15]}, "kT = 5 eV": {"value": 1.7e-14, "with_the_methods'_highest_and_lowest_ionisation_energies": [1.7e-14, 1.7e-14]}, "kT = 10 eV": {"value": 8.7e-14, "with_the_methods'_highest_and_lowest_ionisation_energies": [8.5e-14, 8.7e-14]}}, "on_G₀W₀'s_levels": {"G₀W₀_levels_[binding_eV,kinetic_eV,electrons,make-up]": [[8.8, 93.7, 1, "38% Br 4p, 36% Co 3d"], [9.2, 51.5, 2, "84% Br 4p"], [9.4, 40.9, 2, "83% Br 4p"], [9.5, 156.8, 2, "77% Co 3d"], [9.7, 64.6, 1, "62% Br 4p"], [10.5, 158.1, 2, "62% Co 3d"], [10.8, 94.3, 1, "49% Br 4p, 45% Co 3d"], [11.1, 178.9, 2, "82% Co 3d"], [11.6, 145.2, 1, "68% Co 3d, 25% Br 4p"], [15.6, 56.9, 2, "40% C 2s, 28% C 2p"], [15.9, 90.7, 2, "31% Co 3d, 24% C 2s"], [17.2, 55.5, 12, "66% O 2p, 29% C 2p"], [17.3, 49.4, 2, "36% O 2p, 29% C 2p"], [20.0, 72.8, 4, "57% O 2p, 20% O 2s"], [20.3, 62.8, 2, "41% O 2p, 26% C 2s"], [22.5, 14.3, 2, "93% Br 4s"], [36.2, 79.7, 6, "57% O 2s"], [68.1, 113.8, 3, "99% Co 3p", "DFT's"], [71.2, 115.1, 3, "99% Co 3p", "DFT's"], [106.2, 59.9, 1, "97% Co 3s", "DFT's"], [109.1, 60.4, 1, "97% Co 3s", "DFT's"], [283.9, 435.4, 6, "99% C 1s", "DFT's"], [526.5, 793.7, 6, "100% O 1s", "DFT's"]], "BEB_cross_section_Å²": {"10 eV": 0.264, "12 eV": 1.17, "15 eV": 2.56, "20 eV": 5.11, "30 eV": 9.89, "50 eV": 14.4, "70 eV": 15.9, "100 eV": 16.2, "200 eV": 14.0, "500 eV": 8.94, "1000 eV": 5.62}, "its_peak": {"eV": 92, "Å²": 16.3}, "BEB_rate_coefficient_for_Maxwellian_electrons_m³_per_s": {"kT = 2 eV": 5.3e-16, "kT = 3 eV": 3.6e-15, "kT = 5 eV": 2.1e-14, "kT = 10 eV": 1e-13}, "agreement": "Its first level, at 8.83 eV, is within 1% of ωB97M-V's vertical ionisation energy without its spin–orbit shift. Its peak is 19% above that on Hartree–Fock's levels, and its rate at kT = 3 eV is 27% above theirs."}, "in_ωB97M-V": {"dipole_moment_D": 4.45, "mean_polarisability_Å³": 14.2}, "atoms_in_ωB97X-D3(BJ)_Å": "Co 0.000 0.000 0.000; Br 0.437 -2.139 -0.694; C -1.832 0.449 0.355; O -2.924 0.652 0.548; C 0.498 1.427 -1.185; O 0.813 2.222 -1.921; C 0.834 0.581 1.631; O 1.352 0.863 2.592", "notes_on_the_results": {"doubts": ["The methods disagree on the spin of CoBr(CO)3: the singlet is lower in B2GP-PLYP-D3(BJ), by up to 0.13 eV. The relaxed CoBr(CO)3 is taken as the triplet in every method."]}, "run_times": ["ωB97X-D3(BJ) relaxations of a neutral species, with its vibrations, and its single points in four functionals and with spin–orbit coupling, and its ions at that structure, its Hartree–Fock orbitals and its dipole in small fields, in PySCF (8 atoms): 2,359 s on 8 vCPUs (AMD EPYC).", "ωB97X-D3(BJ) single points of a neutral and its cation, with the neutral's Hartree–Fock orbitals and G0W0 levels, in PySCF (8 atoms): 272 s on 8 vCPUs (AMD EPYC)."]}